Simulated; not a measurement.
{"formula": "SrBiS2F", "space_group": "P4/nmm", "property": "point defect", "of": {"defect": "Sr vacancy"}, "method": {"name": "HSE06 supercell at one k-point, with the atoms held where r²SCAN+rVV10 left them after a search in PBEsol, and corrected for its size", "program": "VASP 6.6.1, with our DFT code for the band gap and the permittivities, and pydefect 0.10.1 for the correction", "known_error": "This sort of defect wasn't checked systematically, but donors' levels deeper than 0.1 eV were 0.3 eV from measured ones on average, and anion vacancies' 0.5 eV."}, "notes": ["Only the nearest neighbours are listed, so longer bonds may be left out.", "The remaining notes are on the crystal's structure and ground state.", "The ground state's two gaps alone don't show whether spin–orbit coupling has inverted the bands.", "Without spin–orbit coupling, the gap in r²SCAN+rVV10 of a compound of Pb, Bi or Po can be far wider than the real one, as it is in PbTe and Bi₂Te₃.", "With spin–orbit coupling a gap in r²SCAN+rVV10 is usually too narrow, unless the bands are inverted, so it needn't be nearer the real one than the gap without."], "caution": "Some of these results are doubtful; see the notes after them.", "values": {"host_band_gap_eV": 1.22}, "structure": {"origin_choice": 2, "cell": {"a": 4.03, "c": 13.905}, "sites": [["Sr", "2c", 0.25, 0.25, 0.1031], ["Bi", "2c", 0.25, 0.25, 0.6315], ["S", "2c", 0.25, 0.25, 0.3891], ["S", "2c", 0.25, 0.25, 0.81], ["F", "2a", 0.75, 0.25, 0]], "relaxed_in": "r²SCAN+rVV10", "starting_structure": "a measured one from the Crystallography Open Database"}, "ground_state": {"method": "r²SCAN+rVV10", "program": "our DFT code", "energy_above_hull_meV_per_atom": 0, "magnetic_order": "none"}, "notes_on_the_results": {"notes": ["By its imaginary polar vibration the perfect crystal would distort at 0 K, and these numbers are for the undistorted form.", "Charges from +4 to −2 were calculated, in a supercell of 80 atoms whose images lie 11.4 Å apart. There, at one mean-value k-point, away from Γ, VASP relaxed 42 defect structures with PBEsol, and then, with r²SCAN+rVV10, the best at each charge that the defect held. A relaxation stops, often at its first step in the second functional, once it is predicted to gain under 4 meV more in the first or 8 meV in the second, and that gain is counted. One that runs out of steps may have up to 50 meV left. The size correction (after Kumagai and Oba) uses a static permittivity taken as 15 to over 200 by axis. In our DFT code's perturbation theory with r²SCAN a polar vibration is imaginary, at 76i cm⁻¹, so the crystal has no static permittivity of its own, and that vibration is taken as real and very soft.", "VASP then ran HSE06 on seven of the defect's structures and on the perfect cell, with the atoms held. Those are the states that were stable in r²SCAN or might become so, and the hybrid hasn't tested any other charge. The valence-band top is the perfect cell's highest level, moved by r²SCAN's step from its k-point to the true top, and the gap of 1.2 eV is HSE06's by our DFT code. These values leave out spin–orbit coupling, which narrows the ground state's gap by 0.51 eV.", "As the Fermi level rises through the gap, the defect's charge seems to go from +4 to −2. (+4/−2) isn't settled: at a charge of −1, its hole might trap itself in so polar a crystal, and no distortion that would trap it was calculated. Whatever that state's energy, the charges 0 and −2 cross 0.64 eV above the valence-band top and 0.58 eV below the conduction-band bottom. The charge of +4 may not be stable at all, since the state at a charge of −1 may lie lower.", "Counting from the valence-band top, the study from r²SCAN+rVV10's energies, in the same gap, has (+4/−2) unsettled at 0.62 eV.", "At a charge of −2, its 4 nearest F (at first 2.47 Å away) move about 0.2 Å outwards. At a charge of +4, one S atom nearby moves 2.7 Å, into the empty site, and then has 2 S at 2.02 to 2.09 Å, while one other S atom moves 2.3 Å, and 4 atoms have between them formed 3 S–S bonds of 2.02 to 2.09 Å.", "At a charge of +3 at least one starting structure didn't settle, or rearranged the whole cell, and is left out. At a charge of 0 or above, the vacancy's holes can bond the anions around it in many ways. So further starting structures brought those anions together, or moved one towards the empty site. The most promising new structures, if any, were also relaxed in r²SCAN+rVV10, and count where it finds them clearly lower. A still lower one isn't ruled out.", "These further numbers aren't settled. By HSE06's own states, at +4, +3, +2, +1, 0, −1 and −2, (−1/−2) lies 0.22 eV inside the valence band, and (+4/−2) lies 0.40 eV below the conduction-band bottom. The energy of so spread a hole depends on the cell. At its one k-point, the perfect crystal's highest filled level lies 0.29 eV below the valence-band top, and the hole gains up to 0.07 eV by exchange with itself.", "The study in r²SCAN has these doubts, which the hybrid hasn't tested. With the Fermi level at the valence-band top, Bi on Sr's site and a distant vacancy of Bi together cost 1.0 eV less, so there this vacancy may turn into such a pair."]}, "run_times": {"this_property": ["Our DFT code, r²SCAN single point, 2 runs (10 atoms): 7 s (36 k-points) and 11 s (243 k-points) on 4 vCPUs (AMD EPYC).", "Our DFT code, r²SCAN single point with band energies, 6 runs (10 atoms): from 6 s (36 k-points, bands at 8 k-points) to 10 s (147 k-points, bands at 4 k-points) on 4 vCPUs (AMD EPYC), summing to 48 s.", "Our DFT code, HSE06 single point with band energies (10 atoms, 98 k-points, bands at 1 k-point): 52 s on 16 vCPUs (AMD EPYC).", "Our DFT code, r²SCAN DFPT Γ-point phonons, permittivity and Born charges with their ground state (10 atoms, 128 k-points, 2,000-point k-mesh for the density and further k-points of its own for the field's response): 80 s on 16 vCPUs (AMD EPYC).", "pydefect, finite-size charge corrections, 47 runs: 3 to 5 s each on 4 vCPUs, summing to 2.7 min.", "Its runs, timed or not, include those on the perfect crystal, and the semilocal search for the defect's structures."]}}